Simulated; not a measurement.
{"material": "amorphous Zr₆₂Nb₃₁Zn₇ oxide", "family": "optical oxide films and glasses", "design": {"base": "Zr", "second": "Zn", "second_percent": 7, "third": "Nb", "third_percent": 31, "fourth": null, "fourth_percent": 0}, "nominal_atomic_percent": {"Nb": 10.05, "O": 67.59, "Zn": 2.27, "Zr": 20.1}, "method": "One cell of this glass, which learned potentials quenched from the melt and DFT then relaxed. One cell's values scatter about the glass's. Springs kept the hot anions from pairing. So fast a quench leaves more disorder than a real glass has, and the composition may really crystallise or unmix. VASP then calculated the cells in r²SCAN+rVV10 at one k-point, without spin. A cell counts as relaxed if no force is over 0.15 eV/Å. A learned potential proposes how the ions follow a strain or a field, and directions in which it slides are pinned. That can leave one cell's modulus a fifth too high. The moduli are Voigt's averages, an upper bound. Neighbours are counted within 1.32 times the cation's usual distance to its three nearest anions, and their means are over the cations. The mean bond length averages each kind of bond's median. The formation energy is from the elements' crystals and molecules, whose runs had their own cutoff and k-meshes, with no correction. The electrons' responses are plain r²SCAN's. The spectrum is of independent electrons on a finer mesh, with the empty bands raised by HSE06's shift. Tauc's line is fitted where α is 30,000 to 200,000 per cm, and no gap is given where it ends well below the cells' lowest transitions. The index is at 633 nm, from ε∞ in a finite field, with that spectrum's dispersion.", "check_against_measurements": {"summary": "Against measurements on dense films and bulk glasses of oxides and oxynitrides, this method's mean error, and its root-mean-square error in a change, were: density 1% low and 5% (45 cases); Young's modulus 18% low and 21% (29 cases); index 1% high and 3% (34 cases); dielectric constant κ 3% low and 37% (76 cases); Tauc gap 13% low and 23% (31 cases, and 1 with no value). Over amorphous materials of all sorts, they were 1% high and 2% for 50 bond lengths, and 1% high and 13% for 53 coordination numbers. No formation energy or thermal conductivity was compared.", "properties": {"density": {"bar": "met", "least_change_taken_as_resolved": "12%"}, "Young's modulus": {"bar": "missed, with an error in a change of 21% (23% among films), against a bar of 11% and 64% for predicting no change", "least_change_taken_as_resolved": "26%"}, "refractive index": {"bar": "missed, with an error in a change of 4.1% among films, against a bar of 3.5% and 19% for predicting no change", "least_change_taken_as_resolved": "7%"}, "dielectric constant κ": {"bar": "missed, with an error in a change of 37% (45% among films), against a bar of 15% and 90% for predicting no change", "least_change_taken_as_resolved": "57%"}, "Tauc gap": {"bar": "missed, with an error in a change of 23%, against a bar of 9% and 39% for predicting no change", "least_change_taken_as_resolved": "26%"}, "mean bond length": {"bar": "missed, with an error in a change of 2.7% among films, against a bar of 2% and 22% for predicting no change", "least_change_taken_as_resolved": "4%"}, "mean coordination number": {"bar": "missed, with an error in a change of 13% (15% among films), against a bar of 10% and 69% for predicting no change", "least_change_taken_as_resolved": "17%"}}}, "known_limit": "In the comparison with measurements, five of nine films with much La or Zr had a calculated κ of 1.6 to 1.8 times the measured one, though two of LaLuO₃ had a third too little. So a rise in κ that comes from adding either may not be real.", "atoms_in_the_cell": {"Nb": 10, "O": 68, "Zn": 3, "Zr": 20}, "density_g_per_cm3": 5.112, "youngs_modulus_gpa": 110.801, "mean_coordination": 5.97, "mean_bond_length_angstrom": 2.075, "formation_energy_ev_per_atom": -3.239, "static_dielectric_constant": 23.879, "refractive_index": 2.187, "tauc_gap_ev": 4.112, "bulk_modulus_gpa": 95.809, "shear_modulus_gpa": 42.379, "electronic_dielectric_constant": 4.583, "hse06_gap_between_levels_at_gamma_ev": 4.287, "failures": [], "structure_from_the_learned_potential": {"cubic_cell_side_angstrom": 10.973, "positions_angstrom": {"Nb": [[0.811, 0.686, 7.882], [10.178, 6.142, 8.8], [4.161, 7.541, 0.735], [0.641, 3.293, 10.781], [5.074, 1.18, 9.451], [1.626, 9.322, 2.32], [4.886, 5.398, 6.47], [2.431, 6.698, 4.071], [8.221, 0.269, 6.913], [5.01, 5.09, 2.843]], "O": [[6.784, 10.873, 5.584], [1.307, 5.019, 4.808], [8.047, 2.723, 9.329], [2.2, 3.975, 9.865], [4.798, 1.551, 7.616], [0.312, 8.898, 0.894], [0.429, 10.015, 6.601], [9.735, 10.821, 1.953], [9.177, 6.321, 2.135], [2.07, 2.95, 1.28], [3.68, 3.732, 6.109], [6.655, 5.988, 2.407], [5.446, 6.642, 7.924], [5.816, 8.24, 0.487], [10.61, 7.762, 7.96], [0.213, 4.701, 1.553], [8.44, 4.597, 4.037], [8.949, 0.04, 10.438], [10.606, 2.802, 3.376], [10.477, 4.456, 9.967], [1.251, 7.273, 2.506], [3.562, 1.496, 10.357], [6.38, 5.857, 10.497], [5.392, 4.641, 4.531], [7.0, 8.46, 8.998], [3.785, 6.614, 5.323], [4.981, 3.501, 1.872], [9.471, 8.316, 3.95], [6.543, 6.38, 5.705], [0.878, 10.104, 4.038], [6.589, 10.795, 3.1], [0.909, 6.723, 10.032], [5.643, 8.793, 6.54], [9.971, 0.888, 7.479], [9.348, 6.892, 10.585], [6.086, 4.221, 7.452], [1.389, 2.443, 7.135], [7.225, 0.229, 8.404], [5.344, 2.003, 4.824], [10.223, 2.125, 0.714], [2.077, 2.011, 4.267], [8.133, 4.126, 0.54], [8.992, 6.846, 5.982], [8.057, 8.902, 1.015], [2.493, 0.275, 6.981], [5.045, 10.188, 9.488], [5.418, 3.167, 9.924], [6.458, 0.831, 10.933], [2.994, 5.003, 3.085], [4.194, 6.974, 2.604], [0.663, 1.639, 9.71], [6.891, 8.307, 3.787], [3.122, 5.551, 7.653], [1.181, 7.63, 5.387], [2.903, 8.655, 3.867], [8.312, 5.879, 8.369], [9.081, 0.261, 4.356], [3.463, 7.724, 9.883], [7.97, 2.292, 2.394], [2.848, 8.642, 7.497], [0.836, 10.231, 9.328], [3.872, 10.689, 4.994], [0.099, 5.114, 7.558], [1.251, 0.17, 1.738], [8.575, 9.316, 6.732], [3.782, 5.589, 0.386], [7.928, 2.027, 6.041], [3.178, 9.101, 1.265]], "Zn": [[1.36, 8.427, 8.866], [6.178, 2.547, 6.612], [2.691, 5.886, 9.513]], "Zr": [[5.59, 9.624, 4.682], [7.036, 4.414, 9.322], [7.575, 6.803, 0.713], [4.672, 8.519, 8.349], [10.87, 0.012, 0.083], [7.156, 9.903, 10.341], [10.769, 0.768, 3.381], [2.264, 9.528, 5.737], [8.308, 9.653, 2.909], [10.903, 6.745, 0.942], [1.75, 4.373, 6.706], [7.181, 1.521, 4.109], [1.522, 3.587, 3.183], [7.388, 7.494, 7.195], [3.811, 3.492, 0.203], [10.297, 8.407, 5.839], [8.058, 6.541, 4.159], [3.505, 1.678, 5.736], [9.187, 4.053, 2.319], [8.173, 2.019, 0.181]]}}, "structure_relaxed_by_dft": {"cubic_cell_side_angstrom": 10.946, "positions_angstrom": {"Nb": [[0.793, 0.707, 7.884], [10.121, 6.159, 8.768], [4.23, 7.47, 0.813], [0.654, 3.324, 10.776], [5.044, 1.127, 9.395], [1.644, 9.298, 2.334], [4.882, 5.356, 6.394], [2.444, 6.681, 4.071], [8.179, 0.283, 6.89], [4.986, 5.02, 2.751]], "O": [[6.745, 10.873, 5.565], [1.252, 5.026, 4.764], [8.048, 2.751, 9.263], [2.259, 4.056, 9.935], [4.748, 1.536, 7.571], [0.275, 8.902, 0.942], [0.434, 9.993, 6.618], [9.733, 10.87, 1.986], [9.155, 6.289, 2.114], [2.059, 2.913, 1.293], [3.635, 3.702, 6.006], [6.614, 5.959, 2.349], [5.477, 6.596, 7.865], [5.851, 8.265, 0.556], [10.492, 7.801, 7.944], [0.242, 4.699, 1.55], [8.373, 4.555, 3.991], [8.926, 0.066, 10.43], [10.546, 2.808, 3.361], [10.497, 4.516, 9.953], [1.265, 7.248, 2.508], [3.532, 1.458, 10.309], [6.349, 5.899, 10.412], [5.343, 4.669, 4.49], [7.004, 8.432, 8.968], [3.756, 6.656, 5.366], [4.973, 3.332, 1.937], [9.479, 8.286, 3.882], [6.537, 6.363, 5.657], [0.848, 10.023, 4.073], [6.594, 10.769, 3.08], [0.923, 6.796, 10.002], [5.599, 8.778, 6.52], [9.93, 0.886, 7.489], [9.328, 6.88, 10.537], [6.052, 4.175, 7.391], [1.328, 2.458, 7.143], [7.159, 0.236, 8.382], [5.331, 1.998, 4.785], [10.172, 2.194, 0.702], [1.961, 1.958, 4.259], [8.084, 4.17, 0.495], [8.987, 6.842, 5.93], [8.109, 8.879, 1.001], [2.478, 0.287, 6.962], [5.012, 10.121, 9.468], [5.425, 3.121, 9.908], [6.427, 0.813, 10.885], [2.999, 4.971, 3.138], [4.198, 6.982, 2.707], [0.686, 1.676, 9.716], [6.901, 8.289, 3.771], [3.144, 5.481, 7.6], [1.176, 7.608, 5.394], [2.889, 8.655, 3.857], [8.286, 5.845, 8.295], [9.064, 0.263, 4.378], [3.625, 7.483, 9.915], [7.914, 2.295, 2.321], [2.809, 8.594, 7.561], [0.833, 10.244, 9.349], [3.851, 10.653, 4.962], [0.176, 5.189, 7.561], [1.274, 0.176, 1.789], [8.538, 9.317, 6.672], [3.993, 5.464, 0.68], [7.917, 2.036, 6.011], [3.153, 9.006, 1.225]], "Zn": [[1.255, 8.453, 8.821], [6.152, 2.485, 6.586], [2.617, 5.896, 9.399]], "Zr": [[5.579, 9.586, 4.65], [6.982, 4.422, 9.255], [7.564, 6.786, 0.687], [4.665, 8.427, 8.344], [10.841, 0.05, 0.127], [7.143, 9.869, 10.326], [10.794, 0.783, 3.46], [2.271, 9.486, 5.766], [8.327, 9.645, 2.881], [10.878, 6.767, 0.946], [1.729, 4.356, 6.646], [7.168, 1.537, 4.069], [1.488, 3.591, 3.17], [7.376, 7.485, 7.151], [3.841, 3.415, 0.245], [10.273, 8.421, 5.778], [8.042, 6.514, 4.126], [3.486, 1.655, 5.677], [9.149, 4.038, 2.27], [8.123, 2.029, 0.141]]}}, "run_times": ["melt and quench on the learned potential PET-MAD-S 1.6 (with VASP's single points, to correct its pressure), 6 runs (99 to 101 atoms): 3,876 to 4,420 s each on 4 vCPUs (Intel Xeon).", "r²SCAN+rVV10 relaxation in VASP, 6 runs (99 to 101 atoms): 805 to 2,054 s each on 16 vCPUs (AMD EPYC, Intel Xeon).", "r²SCAN response to a field in VASP, 4 runs (99 to 101 atoms): 2,154 to 3,118 s each on 16 vCPUs (AMD EPYC).", "r²SCAN+rVV10 force constants in VASP, 4 runs (99 to 101 atoms): 736 to 1,153 s each on 16 vCPUs (AMD EPYC, Intel Xeon).", "r²SCAN+rVV10 elastic constants in VASP, 5 runs (99 to 101 atoms): 1,591 to 2,805 s each on 16 vCPUs (AMD EPYC, Intel Xeon).", "HSE06 levels in VASP, 4 runs (99 to 101 atoms): 167 to 320 s each on 16 vCPUs (AMD EPYC).", "r²SCAN optical spectrum in VASP, 4 runs (99 to 101 atoms): 856 to 1,128 s each on 16 vCPUs (AMD EPYC).", "r²SCAN+rVV10 elastic constants in VASP, with no result: 2,356 s on 16 vCPUs (AMD EPYC)."]}